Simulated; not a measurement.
{"formula": "SrMgSi2P4", "space_group": "I-4", "property": "refractive index and optical absorption", "method": {"name": "r²SCAN by independent particles, moved to HSE06's gap, without excitons, local fields, phonons or spin–orbit coupling", "program": "dft", "known_error": "In our tests on 54 crystals with direct gaps over 1.2 eV, it missed the refractive index measured below the gap by 3% on average, while Abbe numbers were about a quarter too high, and absorption near the edge was often only half the measured."}, "notes": ["The onsets share the error of HSE06's gap. In our tests on 150 semiconductors to which it gave 1 to 4 eV, HSE06 missed the measured gap by 0.3 eV on average, and was up to about 1 eV too narrow in ionic ones.", "The remaining notes are on the crystal's structure and ground state.", "The gap in r²SCAN is typically 20 to 30% too narrow, by our tests."], "caution": "Some of these results are doubtful; see the notes after them.", "structure": {"cell": {"a": 6.425, "c": 8.398}, "sites": [["Sr", "2a", 0, 0, 0], ["Mg", "2c", 0, 0.5, 0.25], ["Si", "2b", 0, 0, 0.5], ["Si", "2d", 0, 0.5, 0.75], ["P", "8g", 0.1786, 0.229, 0.6436]], "relaxed_in": "r²SCAN", "starting_structure": "a calculated one from the Open Quantum Materials Database"}, "values": {"refractive_index_at_long_wavelengths": 3.0, "electronic_permittivity": 8.99, "refractive_index_at_589_nm": 3.47, "refractive_index_at_589_nm_by_polarisation": {"across c": 3.56, "along c": 3.29}, "birefringence_at_long_wavelengths": 0.216, "birefringence_at_589_nm": 0.265, "abbe_number": null, "onset_of_direct_absorption_at_1_per_μm_eV": 2.11, "onset_above_band_gap_eV": 0.31, "onset_of_direct_absorption_at_10_per_μm_eV": 2.56, "direct_absorption_at_589_nm_per_μm": 0.98, "efficiency_of_an_ideal_solar_cell_0.5_μm_thick_by_direct_absorption_percent": 20.0}, "ground_state": {"method": "r²SCAN", "program": "dft", "energy_above_hull_meV_per_atom": 85, "magnetic_order": "none"}, "notes_on_the_results": {"notes": ["Every transition is moved up by 0.25 eV, which makes the least direct gap 1.80 eV, as in HSE06. That is also its band gap.", "The transition across r²SCAN's least direct gap, at Γ, is weak: its Kane energy 2|p|²/m is 0.73 eV, as a mean over polarisations (0.00 across c and 2.2 along c). The first transition at that point whose mean Kane energy is 1 eV or more lies 0.43 eV higher.", "Direct absorption that is under 1 per μm, but can still matter in a thick piece, begins at the least direct gap of 1.80 eV.", "Some polarisation reaches 1 per μm at 1.85 eV, and at 2.23 eV all of them do, a spread of 0.38 eV. By axis, it is first reached at 2.23 eV across c and 1.85 eV along c.", "Up to 9 eV, the mean ε₂, smoothed by 0.1 eV, has a peak of 15 at 4.0 eV.", "Light of 589 nm lies above the direct gap, so the index there is the real part of a complex one, which we haven't tested and which can change fast with the wavelength. The mean index rises by 0.6347 from 656 to 486 nm, for an Abbe number of 3.9, which doesn't count, since the crystal absorbs at or near those wavelengths.", "Sunlight (AM1.5G) offers 19.6 mA/cm² above the band gap of 1.80 eV, of which a film 500 nm thick on a mirror, with no reflection at its front, absorbs 14.5. With only the radiative loss of a perfect absorber with that gap, a film's efficiency would be 20.0%."]}, "run_times": {"this_property": ["HSE06 single point with band energies (8 atoms, 4×4×4 k-mesh, bands at 3 k-points): 12 s on 16 vCPUs (AMD EPYC).", "r²SCAN single point with independent-particle optics (8 atoms, 108 k-points, 63 bands, k·p interpolation between the k-points): 28 s on 4 vCPUs (AMD EPYC).", "r²SCAN single point with independent-particle optics (8 atoms, 108 k-points, 1 k-point for the optics, 19 empty bands): 11 s on 4 vCPUs (AMD EPYC).", "Together these used 5.8 vCPU-minutes."]}}